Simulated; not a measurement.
{"material": "amorphous Ti₅₉La₄₁ oxide", "nominal_atomic_percent": {"La": 14.67, "O": 64.22, "Ti": 21.11}, "how_its_cells_were_made": "The learned potential PET-MAD-S 1.6 cooled 6 melts of about 100 atoms (starting temperature 3500 to 4100 K) at 76 to 91 K/ps, with its pressure corrected to DFT's, to 45% of their starting temperature, and then to 300 K in a few ps. VASP, in r²SCAN+rVV10 without spin, then relaxed each glass's atoms and volume at 0 K. Springs kept the hot anions from pairing. So fast a quench leaves more disorder than a real glass has, and the composition may really crystallise or unmix.", "cell": "Number 6 of 6. One cell's values scatter about the glass's.", "atoms_in_the_cell": {"La": 16, "O": 66, "Ti": 21}, "structure": {"method": "A learned potential's quench, last relaxed in r²SCAN+rVV10 by our DFT code.", "cubic_cell_side_angstrom": 11.183, "positions_angstrom": {"La": [[8.94, 2.2, 9.98], [2.79, 6.23, 5.92], [8.94, 10.0, 8.1], [8.37, 10.91, 4.33], [7.71, 6.04, 10.79], [3.04, 5.98, 10.92], [4.97, 8.05, 8.53], [5.37, 2.95, 0.94], [8.44, 3.67, 3.16], [9.62, 3.69, 6.7], [10.63, 8.06, 5.28], [10.59, 11.09, 1.48], [5.54, 8.53, 4.7], [1.83, 8.25, 2.55], [3.0, 10.44, 10.95], [3.3, 2.25, 5.98]], "O": [[9.34, 6.01, 2.45], [10.32, 4.29, 4.61], [5.28, 1.79, 7.95], [2.25, 2.74, 8.0], [3.57, 8.13, 0.8], [8.15, 8.26, 4.03], [7.31, 11.16, 6.6], [4.36, 1.37, 10.54], [2.16, 4.17, 5.06], [6.15, 10.53, 3.64], [4.78, 6.09, 4.63], [9.39, 9.79, 10.63], [9.87, 7.34, 0.38], [1.79, 1.04, 9.76], [4.23, 9.31, 6.59], [1.3, 10.31, 4.27], [7.41, 8.05, 8.89], [5.41, 6.93, 10.74], [4.34, 3.92, 9.74], [2.03, 3.6, 10.9], [6.71, 1.96, 2.73], [10.78, 3.51, 8.78], [1.55, 8.36, 6.57], [5.53, 1.91, 5.24], [1.53, 1.3, 1.66], [0.78, 6.65, 9.94], [8.22, 0.81, 0.7], [3.04, 6.54, 8.24], [0.32, 4.03, 2.22], [3.72, 0.07, 4.71], [10.18, 10.39, 5.79], [8.89, 8.01, 6.73], [6.13, 7.1, 6.59], [5.53, 7.38, 2.57], [9.14, 5.83, 8.7], [6.87, 3.37, 10.31], [5.09, 4.21, 6.8], [0.99, 6.39, 4.24], [10.58, 8.56, 2.89], [5.79, 10.0, 0.4], [0.0, 1.89, 6.42], [6.5, 5.51, 8.7], [0.78, 9.45, 0.38], [7.93, 5.34, 6.25], [8.58, 9.97, 2.04], [10.95, 8.69, 8.7], [7.62, 2.86, 7.86], [2.54, 8.75, 9.36], [4.65, 10.32, 9.05], [8.2, 2.21, 5.29], [4.05, 1.59, 2.59], [3.17, 8.38, 4.5], [6.81, 4.83, 1.62], [6.55, 4.53, 4.12], [2.86, 10.29, 2.09], [10.26, 0.9, 3.65], [1.76, 0.11, 6.85], [1.61, 1.68, 4.32], [10.04, 4.74, 11.06], [7.45, 8.03, 0.94], [0.36, 5.93, 7.43], [4.16, 4.84, 1.86], [10.38, 0.68, 8.67], [7.34, 0.1, 9.6], [10.56, 2.03, 0.44], [1.28, 6.3, 1.32]], "Ti": [[10.69, 5.81, 1.18], [0.24, 0.58, 5.07], [0.77, 4.61, 3.98], [2.94, 2.55, 9.66], [1.49, 7.72, 8.4], [7.87, 6.82, 7.57], [7.7, 10.34, 0.33], [10.79, 8.55, 10.52], [2.59, 0.48, 3.23], [8.84, 8.04, 2.4], [6.89, 1.72, 6.52], [10.88, 5.33, 9.02], [5.95, 3.83, 8.71], [6.12, 5.28, 5.79], [0.87, 2.79, 0.96], [5.5, 5.55, 2.83], [0.81, 1.22, 8.03], [5.45, 1.01, 3.64], [5.57, 0.57, 9.3], [2.71, 9.75, 5.76], [5.46, 8.2, 0.88]]}}, "density": {"method": "The volume that VASP's r²SCAN+rVV10 gave after the learned potential's quench.", "known_error": "It was 4% from the measured density (root mean square) in 45 oxide glasses and dense films.", "g_per_cm3": 5.09}, "thermal_conductivity": {"method": "Calculated by the harmonic theory of Allen and Feldman, in r²SCAN+rVV10 without spin, by our plane-wave PAW DFT code. That relaxed the cell's atoms again at its volume, to 0.003 eV/Å, and found its force constants by perturbation theory, at 500 eV and Γ. They were interpolated to 4×4×4 wavevectors, with the long-ranged forces of the Born charges. A mode's diffusivity sums its couplings to the others by the heat flux, and we gave that sum's delta function a Gaussian's standard deviation of 1 meV, which is four spacings of the lower half of the modes. The modes have Bose–Einstein statistics, and the structure is frozen at every temperature. Anharmonicity, the long free paths of sound waves, any electrons' heat and a film's interfaces are left out.", "known_error": "It usually reads low, and it failed its check on films. For about 55 bulk oxide glasses at room temperature, it gave a median 0.8 of the measured value, and 0.65 to 1.1 for eight in ten. About a quarter of those were measured as diffusivities, which we multiplied by our own heat capacities. For 19 oxide and nitride films the median was 0.8 too, but that range was 0.5 to 1.6, and it predicted the changes between one laboratory's films no better than assuming none. In–Zn and In–Ga–Zn oxides read 0.45 to 0.75, and no oxide of Hf or Zr could be checked. Other temperatures are nearly unchecked, and the cold values can be much lower still, as Si₃N₄'s was at 100 K.", "at_300_k_w_per_m_k": 0.79, "along_x_y_and_z_at_300_k_w_per_m_k": [0.799, 0.712, 0.859], "by_temperature_w_per_m_k": {"100 K": 0.399, "150 K": 0.547, "200 K": 0.656, "250 K": 0.734, "300 K": 0.79, "400 K": 0.86, "500 K": 0.9, "600 K": 0.923}}, "dielectric_response": {"method": "Perturbation theory in r²SCAN+rVV10 by our DFT code, on a shifted 2×2×2 mesh, with the ions' part from the harmonic modes at Γ. One soft mode can dominate that part in a cell.", "known_error": "These weren't themselves checked against measurements. In 356 oxide cells both constants were a median 2% above those of a method in VASP, whose static constant erred by about 25% against measured oxides. That one was 1.6 to 1.8 times too high for five of nine films with much La or Zr, and only 0.4 to 0.6 of the four highest measured constants, those of Nb₂O₅, SrTa₂O₆, LaLuO₃ and a bismuth borate.", "electronic_dielectric_constant": 4.59, "static_dielectric_constant": 23.2, "mean_born_charges_e": {"La": 4.37, "O": -2.51, "Ti": 4.57}}, "run_times": ["r²SCAN+rVV10 relaxation, perturbation theory with a field and Allen–Feldman sums in our DFT code (103 atoms): 733 s on 16 vCPUs (AMD EPYC)."]}